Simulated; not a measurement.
{"formula": "Y2Rh5AlB2", "space_group": "P4/mbm", "property": "orbital make-up of the electronic states", "method": {"name": "r²SCAN, with Löwdin's projections of the states", "program": "our DFT code", "known_error": "In our tests on 61 crystals, our DFT code and VASP agreed within 0.05 eV on a centre and 1 point on a share nine times in ten, but another choice of orbitals often changes a share by 10 to 60% of itself, and typically moves a centre by 0.1 eV, or by 0.3 for an early metal's d and 0.7 for a metal's p."}, "notes": ["Our DFT code projects the states on free atoms' orbitals, made orthogonal by Löwdin's method, and our own script averages over energy, so counts and shares are approximate.", "A shell's centre is the mean energy of the middle 80% of its filled states, over all its element's atoms, and its marks are the means around their 10% and 90% points. Its count includes its share of the bonds, so a formally empty shell has one too.", "Energies are from the Fermi level, and states are counted down to −12 eV, or −17 for Y 4d, Al 3p and B 2p. A shell may have gaps between its marks, so its centre is a mean and needn't be a level. Weight in a distant band can pull a mark far out, and the centre too.", "Densities of states are of both spins, and are converged to about 5%, except beside narrow peaks and in dips. Those at the Fermi level are averaged over about 0.1 eV, so beside a steep edge they take in its tail.", "The rest of the states lies in shells that aren't named, such as most elements' outer s, or in no orbital, as between the atoms. Most metals' empty p shells aren't projected on, so their neighbours' counts and shares take in part of that weight.", "The d shell of Y is wide enough to take in part of the neighbours' states, so its weight in the filled states and at the Fermi level can be too high."], "values": {"filled_shells": {"Y 4d": {"electrons_per_atom": 2.0, "centre_eV": -3.26, "lower_mark_eV": -6.5, "upper_mark_eV": -0.8}, "Rh 4d": {"electrons_per_atom": 8.3, "centre_eV": -3.04, "lower_mark_eV": -5.2, "upper_mark_eV": -1.4}, "Al 3p": {"electrons_per_atom": 2.2, "centre_eV": -3.18, "lower_mark_eV": -6.0, "upper_mark_eV": -0.8}, "B 2p": {"electrons_per_atom": 2.4, "centre_eV": -4.19, "lower_mark_eV": -6.0, "upper_mark_eV": -1.2}}, "states_at_the_fermi_level_per_eV_per_atom": 0.27, "mean_states_per_eV_per_atom_in_ranges_from_the_fermi_level": {"−1.5 to 0 eV": 0.44, "−0.3 to 0 eV": 0.31, "0 to 0.3 eV": 0.25, "0 to 1.5 eV": 0.38}, "shares_at_the_fermi_level_percent": {"Rh 4d": 48, "Y 4d": 19, "B 2p": 12, "Al 3p": 7, "the rest": 14}, "states_at_the_fermi_level_per_eV_per_atom_of_its_element": {"Y 4d": 0.26, "Rh 4d": 0.26, "Al 3p": 0.18, "B 2p": 0.17}}, "structure": {"cell": {"a": 9.491, "c": 3.135}, "sites": [["Y", "4g", 0.1761, 0.6761, 0], ["Rh", "2c", 0, 0.5, 0.5], ["Rh", "8j", 0.0693, 0.2195, 0.5], ["Al", "2a", 0, 0, 0], ["B", "4g", 0.3782, 0.8782, 0]], "relaxed_in": "r²SCAN", "starting_structure": "a calculated one from the Alexandria database"}, "ground_state": {"method": "r²SCAN", "program": "our DFT code", "energy_above_hull_meV_per_atom": 0, "magnetic_order": "none"}, "notes_on_the_results": {"notes": ["Within 1.5 eV of the Fermi level the density of states, per eV and atom and averaged over about 0.1 eV, is highest (0.92) at the lower end of that range. Within 1.5 eV of the Fermi level it is lowest (0.22) at +0.40 eV."]}, "run_times": {"this_property": ["Our DFT code, r²SCAN single point with density of states (20 atoms, 176 k-points, 1,029-point k-mesh for the density of states): 35 s on 16 vCPUs (AMD EPYC)."]}}